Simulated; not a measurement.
{"formula": "Ca2NiIr3Sb4", "space_group": "P-4m2", "property": "plasma frequency and Fermi velocity", "method": {"name": "r²SCAN", "program": "The DFT code and BoltzTraP2 26.3.1", "known_error": "In our tests on 28 metals, its plasma frequencies missed the measured ones by 13% in the median and were mostly too high, most of all in the magnets Fe and FeSn, at 1.7 and 2.6 times the measured."}, "notes": ["BoltzTraP2 interpolated the bands from 252 irreducible k-points. The sums over the Fermi surface are at 300 K, without spin–orbit coupling. The plasma frequency is Drude's, unscreened. All electrons are taken to have one mean free path λ, which isn't calculated. Correlations that make electrons heavier are left out."], "structure": {"cell": {"a": 4.513, "c": 10.434}, "sites": [["Ca", "2g", 0, 0.5, 0.243], ["Ni", "1a", 0, 0, 0], ["Ir", "1b", 0.5, 0.5, 0], ["Ir", "2g", 0, 0.5, 0.626], ["Sb", "1c", 0.5, 0.5, 0.5], ["Sb", "1d", 0, 0, 0.5], ["Sb", "2g", 0, 0.5, 0.8741]], "relaxed_in": "r²SCAN", "starting_structure": "a calculated one from the Alexandria database"}, "values": {"plasma_frequency_eV": 3.79, "rms_fermi_velocity_1e5_m_per_s": 4.63, "resistivity_times_mean_free_path_1e-16_ohm_m2": 17.3, "lowest_plasma_frequency_eV": 1.99, "highest_plasma_frequency_eV": 4.42, "resistivity_times_mean_free_path_along_best_axis_1e-16_ohm_m2": 12.7, "resistivity_times_mean_free_path_along_worst_axis_1e-16_ohm_m2": 63.6}, "ground_state": {"method": "r²SCAN", "program": "dft", "energy_above_hull_meV_per_atom": 84, "magnetic_order": "none"}, "notes_on_the_results": {"notes": ["The plasma frequency is 4.42 eV in the ab plane and 1.99 along c, with a root mean square of 3.79. On their own k-mesh, these sums have 0.54 states per eV and atom at the Fermi level.", "The resistivity times λ is 12.7 × 10⁻¹⁶ Ω m² in the ab plane and 63.6 along c, with a harmonic mean of 17.3."]}, "run_times": {"this_property": ["r²SCAN single point with band energies (10 atoms, 216 k-points, bands at 50 k-points): 48 s on 4 vCPUs (Intel Xeon).", "r²SCAN single point with band energies, 4 runs (10 atoms, 216 k-points): from 15 s (bands at 252 k-points) to 60 s (bands at 320 k-points) on 16 vCPUs, summing to 2.4 min.", "BoltzTraP2, band interpolation and Boltzmann transport, 3 runs (10 atoms, 7 bands): from 3 s (50 irreducible k-points) to 4 s (252 irreducible k-points) on 4 vCPUs (AMD EPYC), summing to 10 s.", "Together these used 43 vCPU-minutes."]}}